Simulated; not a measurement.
{"material": "amorphous Si₉₀Al₁₀ oxynitride with 90% N", "nominal_atomic_percent": {"Al": 4.26, "N": 51.62, "O": 5.74, "Si": 38.38}, "how_its_cells_were_made": "The learned potential PET-MAD-S 1.6 cooled 6 melts of about 101 atoms (starting temperature 3700 to 4300 K) at 81 to 94 K/ps, with its pressure corrected to DFT's, to 45% of their starting temperature, and then to 300 K in a few ps. VASP, in r²SCAN+rVV10 without spin, then relaxed each glass's atoms and volume at 0 K. Springs kept the hot anions from pairing. So fast a quench leaves more disorder than a real glass has, and the composition may really crystallise or unmix.", "cell": "Number 3 of 6. One cell's values scatter about the glass's.", "atoms_in_the_cell": {"Al": 5, "N": 51, "O": 5, "Si": 37}, "structure": {"method": "A learned potential's quench, last relaxed in r²SCAN+rVV10 by our DFT code.", "cubic_cell_side_angstrom": 10.244, "positions_angstrom": {"Al": [[2.36, 1.68, 6.44], [1.12, 2.67, 1.57], [0.35, 9.2, 5.94], [6.99, 8.01, 8.32], [5.13, 2.18, 5.27]], "N": [[6.82, 1.67, 5.91], [4.96, 1.17, 3.63], [6.43, 4.02, 4.9], [2.86, 0.08, 9.66], [4.81, 0.72, 1.11], [9.62, 6.47, 5.75], [9.4, 0.29, 5.66], [7.93, 8.34, 4.09], [3.03, 7.01, 3.26], [7.66, 9.26, 9.44], [3.32, 3.81, 3.9], [8.47, 0.9, 8.08], [3.09, 5.02, 8.61], [1.34, 2.15, 4.95], [5.81, 4.67, 7.66], [3.56, 4.82, 1.2], [2.97, 9.89, 3.41], [1.55, 8.81, 1.52], [1.02, 8.14, 4.52], [1.01, 1.9, 7.92], [4.4, 5.87, 5.58], [9.18, 3.01, 6.4], [5.45, 0.55, 8.6], [8.84, 2.44, 4.07], [9.05, 3.45, 9.19], [6.73, 9.29, 6.67], [1.65, 4.98, 5.28], [8.16, 5.43, 3.29], [2.88, 2.28, 1.9], [6.96, 1.84, 0.15], [8.47, 3.26, 1.67], [0.06, 1.16, 1.89], [7.51, 0.65, 2.48], [6.91, 6.62, 5.56], [3.98, 7.74, 0.91], [0.59, 4.02, 2.8], [1.99, 7.07, 6.76], [7.91, 6.43, 8.12], [5.05, 8.48, 4.62], [1.28, 3.69, 0.02], [3.98, 2.81, 9.35], [6.52, 8.4, 1.73], [1.74, 9.85, 7.12], [5.73, 3.3, 2.3], [0.21, 9.99, 9.7], [3.78, 3.22, 6.45], [5.29, 5.95, 2.95], [0.33, 5.75, 8.47], [4.15, 0.6, 6.02], [5.83, 7.04, 9.35], [2.25, 7.78, 9.07]], "O": [[4.25, 8.61, 7.41], [9.6, 5.43, 0.82], [6.87, 4.63, 10.16], [9.58, 8.42, 7.55], [9.21, 8.94, 1.78]], "Si": [[9.95, 1.89, 5.23], [7.05, 0.63, 9.25], [1.55, 3.68, 4.12], [4.26, 1.14, 9.77], [5.63, 7.82, 0.57], [6.63, 8.28, 5.2], [2.63, 8.44, 7.53], [3.32, 4.59, 5.4], [2.89, 4.05, 10.04], [5.08, 9.98, 7.16], [8.81, 1.77, 2.51], [4.47, 6.9, 4.19], [9.34, 4.63, 2.25], [3.69, 0.89, 2.42], [9.15, 9.57, 8.76], [0.18, 9.83, 1.22], [3.96, 3.57, 2.35], [7.87, 0.47, 6.43], [5.95, 5.3, 6.04], [1.1, 6.6, 5.37], [7.8, 3.29, 0.11], [6.16, 1.55, 1.84], [9.42, 6.59, 7.48], [4.26, 3.88, 7.99], [7.79, 2.95, 5.33], [6.63, 5.6, 8.89], [7.75, 9.14, 2.5], [1.45, 0.43, 8.68], [4.3, 10.03, 4.47], [6.47, 4.67, 3.17], [3.88, 6.32, 1.91], [1.97, 6.25, 8.29], [10.21, 4.63, 9.75], [2.68, 8.65, 0.21], [9.59, 2.42, 7.94], [8.34, 6.65, 4.55], [2.05, 8.45, 3.17]]}}, "density": {"method": "The volume that VASP's r²SCAN+rVV10 gave after the learned potential's quench.", "known_error": "It was 4% from the measured density (root mean square) in 45 oxide glasses and dense films.", "g_per_cm3": 3.04}, "thermal_conductivity": {"method": "Calculated by the harmonic theory of Allen and Feldman, in r²SCAN+rVV10 without spin, by our plane-wave PAW DFT code. That relaxed the cell's atoms again at its volume, to 0.003 eV/Å, and found its force constants by perturbation theory, at 500 eV and Γ. They were interpolated to 4×4×4 wavevectors, with the long-ranged forces of the Born charges. A mode's diffusivity sums its couplings to the others by the heat flux, and we gave that sum's delta function a Gaussian's standard deviation of 1.9 meV, which is four spacings of the lower half of the modes. The modes have Bose–Einstein statistics, and the structure is frozen at every temperature. Anharmonicity, the long free paths of sound waves, any electrons' heat and a film's interfaces are left out.", "known_error": "It usually reads low, and it failed its check on films. For about 55 bulk oxide glasses at room temperature, it gave a median 0.8 of the measured value, and 0.65 to 1.1 for eight in ten. About a quarter of those were measured as diffusivities, which we multiplied by our own heat capacities. For 19 oxide and nitride films the median was 0.8 too, but that range was 0.5 to 1.6, and it predicted the changes between one laboratory's films no better than assuming none. In–Zn and In–Ga–Zn oxides read 0.45 to 0.75, and no oxide of Hf or Zr could be checked. Other temperatures are nearly unchecked, and the cold values can be much lower still, as Si₃N₄'s was at 100 K.", "cautions": ["Some of these results are doubtful; see the notes after them."], "at_300_k_w_per_m_k": 1.43, "along_x_y_and_z_at_300_k_w_per_m_k": [1.47, 1.36, 1.46], "by_temperature_w_per_m_k": {"100 K": 0.497, "150 K": 0.824, "200 K": 1.08, "250 K": 1.28, "300 K": 1.43, "400 K": 1.63, "500 K": 1.75, "600 K": 1.83}, "notes_on_the_results": {"cautions": ["In this cell, halving or doubling the Gaussian changes the value at 100 K by 19%."]}}, "dielectric_response": {"method": "Perturbation theory in r²SCAN+rVV10 by our DFT code, on a shifted 2×2×2 mesh, with the ions' part from the harmonic modes at Γ. One soft mode can dominate that part in a cell.", "known_error": "These weren't themselves checked against measurements. In 356 oxide cells both constants were a median 2% above those of a method in VASP, whose static constant erred by about 25% against measured oxides. That one was 1.6 to 1.8 times too high for five of nine films with much La or Zr, and only 0.4 to 0.6 of the four highest measured constants, those of Nb₂O₅, SrTa₂O₆, LaLuO₃ and a bismuth borate.", "electronic_dielectric_constant": 3.99, "static_dielectric_constant": 8.72, "mean_born_charges_e": {"Al": 2.86, "N": -2.44, "O": -2.06, "Si": 3.25}}, "run_times": ["r²SCAN+rVV10 relaxation, perturbation theory with a field and Allen–Feldman sums in our DFT code (98 atoms): 301 s on 16 vCPUs (AMD EPYC)."]}